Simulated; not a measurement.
{"material": "amorphous SiO₂/largely crystalline HfO₂ with an oxide layer of 75% Ba and 25% Tb", "family": "dipole layers between amorphous silica and largely crystalline hafnia", "design": {"dopant": "Tb", "codopant": "Ba", "share": 75}, "added_cations_1e14_per_cm2": {"Ba": 5.44, "Tb": 1.81}, "method": "Learned potentials made this structure. NEP89 quenched the two films, and PET-MAD relaxed them, and then, with every mass set to 25 u, melted the middle of the stack at 5000 K, held it at 3200 K for 4.5 ps, cooled it to 1400 K in 9 ps and then to 100 K, and relaxed it. r²SCAN in our DFT code at 500 eV (PAW, Γ point, dipole correction) then relaxed it for up to 12 steps, towards 0.12 eV/Å. Atoms tagged 0 stayed where the potentials put them, and those tagged 2 moved as one body. The undoped stacks' and crystalline oxides' values were calculated beforehand in our DFT code, with the same PAW files. A threshold shift is the vacuum step of a blank, which is the same stack with a layer of HfO₂, less this stack's. The learned potential is poor for open 4f shells, so it melted Y in place of Tb, and only the DFT relaxation tells the two apart. There Tb is trivalent, with its 4f electrons held in the core, so their levels are left out of the gap.", "check_against_measurements": "This method missed its check: for six elements, differences between mean shifts were 0.32 V off, where 0.25 was allowed and predicting no change gives 0.44. That supports a large change's direction, and not its size. The other quantities are unchecked. No measured shift was compared for Ba. No measured shift was compared for Tb.", "limits": "There is no silicon channel, gate metal or fixed charge, and the layer was put at the interface by hand. The potentials have no explicit long-range electrostatics. PET-MAD's energies favour large dipoles more than r²SCAN's do, so it probably exaggerates differences between layers. The slab's free faces can set its gap. The melt's height is fixed by an assumed volume for each oxide, which the added thickness mostly repeats.", "note": "This is one small glass. Its step scatters from glass to glass by 0.6 to 1.2 V, depending on the layer, so only the mean of many is a prediction. A state's shares are as our DFT code divides it among the atoms, and another division would give other shares.", "caution": "Some of these results are doubtful; see the notes after them.", "zero_of_the_shifts": "The blank only adds HfO₂ to HfO₂, which should shift nothing, yet its vacuum step lies 0.26 ± 0.05 V from that of the stack with no layer, for an unknown cause. So the zero of these shifts is unsure by about that much, and those from the blank were mostly more negative than the measured ones.", "threshold_shift_of_all_cells_V": {"mean": -1.059, "standard_error": 0.084, "cells": 127, "mean_from_the_stack_with_no_layer": -0.798}, "r2SCAN": {"vacuum_step_hafnia_less_silica_eV": 0.584, "slab_gap_eV": 3.827, "highest_filled_state_shares": {"Si": 0.0, "O": 0.95, "Hf": 0.04, "Ba": 0.0, "Tb": 0.0}, "lowest_empty_state_shares": {"Si": 0.15, "O": 0.69, "Hf": 0.02, "Ba": 0.06, "Tb": 0.08}, "threshold_shift_V": -2.889, "largest_force_left_eV_per_angstrom": 0.106, "dopants": {"Ba": {"effective_coordination_number": 5.2, "oxygen_bond_angstrom": 2.651, "share_of_its_oxygens_on_Si": 0.68, "share_of_its_oxygens_on_Hf": 0.36}, "Tb": {"effective_coordination_number": 5.51, "oxygen_bond_angstrom": 2.26, "share_of_its_oxygens_on_Si": 0.3, "share_of_its_oxygens_on_Hf": 0.8}}, "Si_O_Si_bridges": 43, "oxygens_on_one_Si": 10, "O_O_bonds": 0}, "structure_from_the_learned_potentials": {"cell_angstrom": [10.5, 10.5, 30.0], "elements": "Si O Si Si Si O O Si O O Si O O O O O Si O Si O O O O Si O Si Si O O O O Si O O O Si Si Si O O O Si Si Si Si O Si O O O O O O Si O O Si O O O O O O O O O Si O O Si O O Hf Hf O O O O Hf O Hf O O O O O O O Hf O O O O Hf Hf O O O Hf Hf O O Hf Hf O O O Hf O O O O O O O Hf Hf O Hf O O O O O O O O Hf O Hf O Hf Hf O O Hf O Hf O Hf O Hf Hf O O O Ba O Tb Ba O O Tb O O O Ba O Ba Ba Ba", "tags": "00010100000110000111010101100011010000111011011010101100001101001110101121222121112211121121222212212221221122112221221111221112121121122122111111111111111111111", "positions_angstrom": [[4.517, 4.554, 6.456], [3.075, 4.313, 7.149], [4.161, 9.939, 6.473], [7.311, 8.516, 12.719], [8.043, 7.101, 6.538], [4.312, 0.794, 10.494], [4.951, 3.144, 5.799], [3.866, 0.668, 8.954], [1.1, 3.578, 8.816], [8.564, 9.489, 8.904], [5.426, 1.963, 6.816], [10.173, 10.464, 10.872], [3.899, 9.677, 12.56], [9.339, 2.092, 8.544], [1.422, 2.11, 6.708], [8.844, 5.83, 5.942], [1.598, 0.598, 7.289], [6.864, 9.649, 16.689], [3.62, 0.667, 11.997], [7.793, 9.555, 11.555], [9.036, 8.365, 6.6], [5.086, 5.203, 12.312], [6.899, 2.22, 7.382], [4.305, 1.689, 14.604], [2.257, 0.732, 8.768], [5.172, 6.512, 11.441], [9.041, 9.36, 10.494], [7.51, 6.721, 8.036], [4.508, 1.939, 8.17], [8.569, 0.456, 6.647], [3.775, 7.34, 11.227], [2.972, 8.356, 12.187], [5.689, 4.797, 7.563], [0.444, 6.433, 12.771], [2.621, 10.382, 6.254], [6.006, 6.187, 8.335], [9.541, 4.578, 6.658], [8.461, 1.982, 7.163], [5.256, 0.438, 15.168], [5.67, 6.04, 9.902], [1.663, 8.98, 11.493], [9.264, 9.726, 7.437], [1.42, 6.62, 14.108], [9.544, 6.834, 12.077], [1.624, 3.633, 7.263], [2.052, 1.02, 11.822], [0.854, 10.345, 12.013], [5.227, 0.574, 6.001], [6.22, 7.576, 12.029], [0.638, 4.596, 6.398], [9.294, 3.667, 13.409], [5.017, 7.252, 7.614], [2.597, 7.694, 13.603], [5.832, 9.399, 15.445], [9.304, 4.631, 8.291], [4.519, 5.859, 5.465], [5.155, 7.275, 5.988], [0.322, 10.137, 7.482], [9.614, 7.854, 10.802], [4.444, 1.742, 12.917], [6.736, 7.377, 5.604], [8.727, 5.529, 11.619], [4.384, 8.617, 5.566], [4.37, 9.854, 8.112], [8.593, 7.601, 13.199], [9.929, 3.429, 10.76], [8.837, 3.895, 11.896], [8.979, 3.137, 6.141], [2.209, 5.318, 14.572], [10.008, 3.449, 9.176], [0.645, 7.339, 15.303], [7.403, 3.25, 11.661], [3.695, 2.955, 23.015], [1.976, 6.583, 20.327], [8.938, 1.544, 22.53], [3.697, 1.582, 24.489], [1.948, 4.073, 22.713], [3.686, 0.201, 20.779], [0.196, 2.958, 23.01], [8.995, 2.987, 18.965], [5.446, 1.377, 20.467], [5.278, 5.178, 18.624], [5.444, 1.544, 22.529], [3.693, 6.842, 24.46], [0.218, 2.719, 20.836], [2.071, 7.974, 18.762], [5.22, 2.601, 18.784], [1.95, 9.329, 22.701], [5.551, 6.518, 20.32], [3.741, 2.711, 20.93], [7.196, 4.403, 24.534], [7.063, 5.661, 16.542], [3.692, 4.4, 24.535], [0.199, 8.212, 22.981], [5.444, 5.551, 24.099], [8.944, 4.07, 22.718], [5.316, 0.01, 18.8], [3.701, 9.638, 24.519], [8.948, 0.288, 24.107], [0.378, 9.282, 18.947], [5.443, 4.07, 22.723], [0.198, 4.403, 24.528], [7.198, 8.209, 22.985], [3.726, 3.973, 19.341], [0.195, 6.842, 24.453], [5.441, 6.798, 22.507], [0.235, 5.48, 20.447], [9.03, 6.667, 20.226], [5.453, 9.327, 22.704], [1.948, 6.802, 22.503], [0.272, 7.999, 20.741], [7.104, 0.087, 20.758], [7.193, 1.584, 24.491], [0.2, 9.64, 24.519], [0.197, 1.584, 24.48], [8.735, 1.56, 20.408], [3.7, 8.21, 22.983], [7.193, 6.843, 24.462], [7.421, 4.567, 18.109], [3.659, 7.963, 20.869], [4.979, 2.901, 15.402], [7.553, 2.879, 16.746], [8.94, 6.799, 22.504], [7.202, 9.639, 24.524], [7.323, 5.5, 20.066], [3.758, 5.46, 20.705], [8.02, 0.642, 18.577], [1.947, 5.551, 24.092], [2.057, 2.736, 18.994], [7.193, 2.956, 23.016], [2.797, 1.398, 14.927], [7.085, 9.335, 19.181], [8.945, 5.55, 24.094], [2.126, 10.467, 18.809], [7.206, 7.924, 20.806], [5.45, 0.288, 24.108], [1.951, 1.546, 22.528], [0.334, 3.998, 18.919], [8.948, 9.328, 22.702], [1.951, 0.288, 24.105], [10.356, 10.033, 17.168], [1.876, 1.346, 20.397], [3.713, 9.282, 19.364], [5.41, 7.99, 18.917], [2.166, 5.227, 18.687], [9.246, 5.546, 18.372], [6.878, 4.276, 14.306], [7.089, 2.664, 20.915], [6.014, 1.441, 17.137], [8.837, 7.595, 16.216], [6.754, 9.097, 14.113], [0.422, 10.37, 13.527], [9.377, 1.614, 17.155], [0.249, 3.22, 17.021], [8.915, 8.289, 18.862], [10.483, 0.305, 20.166], [1.017, 3.147, 14.459], [4.61, 8.443, 15.749], [4.043, 6.132, 16.449], [1.919, 9.625, 15.536], [5.359, 3.375, 10.564]]}, "structure_after_r2SCAN": {"cell_angstrom": [10.5, 10.5, 30.0], "elements": "Si O Si Si Si O O Si O O Si O O O O O Si O Si O O O O Si O Si Si O O O O Si O O O Si Si Si O O O Si Si Si Si O Si O O O O O O Si O O Si O O O O O O O O O Si O O Si O O Hf Hf O O O O Hf O Hf O O O O O O O Hf O O O O Hf Hf O O O Hf Hf O O Hf Hf O O O Hf O O O O O O O Hf Hf O Hf O O O O O O O O Hf O Hf O Hf Hf O O Hf O Hf O Hf O Hf Hf O O O Ba O Tb Ba O O Tb O O O Ba O Ba Ba Ba", "tags": "00010100000110000111010101100011010000111011011010101100001101001110101121222121112211121121222212212221221122112221221111221112121121122122111111111111111111111", "positions_angstrom": [[4.517, 4.554, 6.456], [3.075, 4.313, 7.149], [4.161, 9.939, 6.473], [7.271, 8.601, 12.648], [8.043, 7.101, 6.538], [4.315, 0.785, 10.478], [4.951, 3.144, 5.799], [3.866, 0.668, 8.954], [1.1, 3.578, 8.816], [8.564, 9.489, 8.904], [5.426, 1.963, 6.816], [10.179, 10.54, 10.728], [3.83, 9.737, 12.537], [9.339, 2.092, 8.544], [1.422, 2.11, 6.708], [8.844, 5.83, 5.942], [1.598, 0.598, 7.289], [6.669, 9.721, 16.576], [3.565, 0.716, 11.951], [7.823, 9.668, 11.548], [9.036, 8.365, 6.6], [5.039, 5.348, 12.313], [6.899, 2.22, 7.382], [4.17, 1.794, 14.483], [2.257, 0.732, 8.768], [5.148, 6.614, 11.385], [9.039, 9.423, 10.476], [7.51, 6.721, 8.036], [4.508, 1.939, 8.17], [8.569, 0.456, 6.647], [3.753, 7.425, 11.131], [2.927, 8.423, 12.092], [5.689, 4.797, 7.563], [0.349, 6.408, 12.665], [2.621, 10.382, 6.254], [6.006, 6.187, 8.335], [9.541, 4.578, 6.658], [8.461, 1.982, 7.163], [5.188, 0.575, 14.98], [5.64, 6.045, 9.884], [1.681, 9.058, 11.306], [9.264, 9.726, 7.437], [1.329, 6.655, 13.983], [9.456, 6.856, 12.001], [1.624, 3.633, 7.263], [2.011, 1.083, 11.72], [0.842, 10.383, 11.871], [5.227, 0.574, 6.001], [6.202, 7.721, 11.852], [0.638, 4.596, 6.398], [9.113, 3.709, 13.321], [5.017, 7.252, 7.614], [2.48, 7.742, 13.467], [5.684, 9.517, 15.303], [9.304, 4.631, 8.291], [4.519, 5.859, 5.465], [5.155, 7.275, 5.988], [0.322, 10.137, 7.482], [9.592, 7.915, 10.772], [4.36, 1.855, 12.804], [6.736, 7.377, 5.604], [8.634, 5.574, 11.494], [4.384, 8.617, 5.566], [4.37, 9.854, 8.112], [8.502, 7.617, 13.123], [9.927, 3.471, 10.756], [8.732, 3.94, 11.791], [8.979, 3.137, 6.141], [2.146, 5.358, 14.404], [10.008, 3.449, 9.176], [0.548, 7.361, 15.173], [7.332, 3.301, 11.403], [3.447, 3.154, 22.754], [1.745, 6.78, 20.075], [8.69, 1.743, 22.268], [3.449, 1.782, 24.228], [1.7, 4.272, 22.451], [3.436, 0.386, 20.529], [-0.052, 3.158, 22.749], [8.772, 3.201, 18.712], [5.201, 1.553, 20.225], [5.08, 5.348, 18.423], [5.195, 1.744, 22.268], [3.445, 7.042, 24.199], [-0.009, 2.931, 20.57], [1.823, 8.176, 18.502], [4.988, 2.782, 18.546], [1.702, 9.529, 22.44], [5.314, 6.706, 20.083], [3.488, 2.895, 20.67], [6.947, 4.603, 24.272], [6.818, 5.833, 16.346], [3.444, 4.6, 24.274], [-0.05, 8.412, 22.72], [5.195, 5.75, 23.837], [8.696, 4.269, 22.457], [5.072, 0.182, 18.57], [3.453, 9.838, 24.258], [8.7, 0.488, 23.845], [0.133, 9.477, 18.721], [5.195, 4.27, 22.462], [-0.051, 4.602, 24.266], [6.95, 8.409, 22.724], [3.495, 4.163, 19.106], [-0.054, 7.042, 24.192], [5.193, 6.997, 22.246], [0.0, 5.688, 20.197], [8.793, 6.872, 20.0], [5.204, 9.527, 22.442], [1.699, 7.002, 22.241], [0.034, 8.208, 20.488], [6.878, 0.282, 20.487], [6.944, 1.784, 24.229], [-0.049, 9.84, 24.258], [-0.051, 1.783, 24.219], [8.474, 1.764, 20.154], [3.451, 8.41, 22.721], [6.944, 7.042, 24.2], [7.214, 4.745, 17.927], [3.412, 8.148, 20.608], [4.775, 3.033, 15.274], [7.376, 3.081, 16.501], [8.691, 6.998, 22.242], [6.954, 9.839, 24.263], [7.108, 5.695, 19.85], [3.514, 5.644, 20.463], [7.742, 0.881, 18.308], [1.699, 5.75, 23.83], [1.831, 2.929, 18.731], [6.944, 3.156, 22.755], [2.666, 1.429, 14.739], [6.841, 9.503, 18.909], [8.697, 5.75, 23.832], [1.879, 10.668, 18.561], [6.952, 8.118, 20.546], [5.202, 0.488, 23.846], [1.703, 1.746, 22.266], [0.122, 4.205, 18.691], [8.7, 9.527, 22.44], [1.703, 0.488, 23.844], [10.112, 10.169, 16.916], [1.639, 1.552, 20.141], [3.465, 9.472, 19.12], [5.158, 8.16, 18.665], [1.942, 5.428, 18.445], [9.008, 5.76, 18.129], [6.753, 4.382, 14.231], [6.837, 2.868, 20.64], [5.866, 1.602, 16.965], [8.709, 7.703, 16.071], [6.673, 9.159, 14.023], [0.354, 10.312, 13.354], [9.187, 1.804, 16.914], [0.045, 3.441, 16.775], [8.681, 8.489, 18.63], [10.223, 0.534, 19.876], [0.904, 3.238, 14.304], [4.415, 8.61, 15.529], [3.933, 6.265, 16.245], [1.76, 9.676, 15.455], [5.161, 3.446, 10.603]]}, "notes_on_the_results": {"known_limit": "Where our DFT code holds a lanthanide's 4f shell in the core, it uses pslibrary's PAW files with an added f projector. That projector was set by agreement with VASP, so a repeat in VASP isn't wholly independent. "}, "run_times": ["melt and quench of 2 cells with the learned potential PET-MAD, 64 runs (161 atoms): 2,252 to 5,806 s each on 4 vCPUs (AMD EPYC, Intel Xeon).", "r²SCAN relaxation in our DFT code, 127 runs (161 atoms): 147 to 1,047 s each on 16 vCPUs (AMD EPYC, Intel Xeon).", "HSE06 single point in our DFT code, 4 runs (161 atoms): 501 to 868 s each on 16 vCPUs (AMD EPYC, Intel Xeon)."]}